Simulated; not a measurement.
{"formula": "SrCu(SO4)2", "space_group": "P-1", "property": "band gap and magnetic moments under pressure", "method": {"name": "r²SCAN, from cells of slightly less and more volume with the shape and atoms relaxed, at 0 K", "program": "dft", "known_error": "In our tests of r²SCAN on nine mostly stiff crystals without moments, the gap's dE/d ln V was on average 1.0 eV from the measured one and its dE/dP 7 meV per GPa, though a soft crystal's error per GPa can be many times that, and those tests say nothing of a magnet's slopes."}, "notes": ["The remaining notes are on the crystal's structure and ground state.", "r²SCAN can choose the wrong magnetic order, or give one to a crystal that really has none."], "caution": "The crystal's structure or ground state is in some doubt; see the notes after the results.", "values": {"gap_slope_with_pressure_meV_per_GPa": -49.6, "gap_slope_with_log_volume_eV": 2.74, "least_direct_gap_slope_with_log_volume_eV": 2.73, "log_moment_slope_with_log_volume": 0.05, "hydrostatic_bulk_modulus_GPa": 55.3}, "structure": {"cell": {"a": 4.692, "b": 4.783, "c": 7.589, "alpha": 87.3, "beta": 72.13, "gamma": 61.6}, "sites": [["Sr", "1a", 0, 0, 0], ["Cu", "1g", 0, 0.5, 0.5], ["S", "2i", 0.4866, 0.2624, 0.7395], ["O", "2i", 0.1736, 0.7501, 0.3263], ["O", "2i", 0.2349, 0.5314, 0.6688], ["O", "2i", 0.361, 0.3292, 0.9462], ["O", "2i", 0.4844, 0.0441, 0.31]], "relaxed_in": "r²SCAN", "starting_structure": "a calculated one from the Alexandria database"}, "ground_state": {"method": "r²SCAN", "program": "dft", "energy_above_hull_meV_per_atom": 39, "band_gap_eV": 1.29, "magnetic_order": "antiferromagnetic"}, "notes_on_the_results": {"notes": ["With 2% less and more volume (steps of 0.02 in ln V), and the shape and atoms relaxed, in the same magnetic order, the pressure changes by +1.19 and −1.02 GPa, which is a bulk modulus of 55.3 GPa. Each 1% of volume changes a by 0.12%, b by 0.23% and c by 0.54%, and the angles too.", "The r²SCAN gap changes by −55 meV when squeezed and by +54 meV when stretched, so dE/d ln V is 2.74 eV and dE/dP is −49.6 meV per GPa.", "The least direct gap changes by −55 meV when squeezed and by +54 meV when stretched, so its dE/d ln V is 2.73 eV and its dE/dP is −49.4 meV per GPa.", "The integral of the spin density's size, which is 0.09 μB per atom, changes by −0.09% when squeezed and by +0.09% when stretched, so d ln m/d ln V is 0.05.", "The remaining notes are on the crystal's structure and ground state.", "The crystal's relaxation began in space group R-3 with 12 atoms in the primitive cell, and didn't keep that symmetry.", "Without a U, the gap in r²SCAN of a compound with moments on an open d shell can be several times too narrow."]}, "run_times": {"this_property": ["r²SCAN relaxation in a fixed cell, 9 runs (24 atoms, 144 k-points, spin-polarised): from 31 s (2 steps) to 82 s (6 steps) on 16 vCPUs (AMD EPYC), summing to 7.7 min.", "r²SCAN single point with band energies, 3 runs (24 atoms, 144 k-points, bands at 83 k-points, spin-polarised): 31 to 46 s each on 16 vCPUs (AMD EPYC), summing to 1.8 min.", "Together these used 2.5 vCPU-hours."]}}